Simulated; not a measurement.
{"formula": "Hf3Zn2Al", "space_group": "P4/mmm", "property": "optical response and colour of a metal", "method": {"name": "r²SCAN", "program": "dft", "known_error": "In our tests on 21 metals, its reflectance near 633 nm missed the measured one by 4 percentage points in the median, but by 19 to 28 in copper, TiN and AuAl₂, and in an earlier test by 38 in VN."}, "notes": ["The spectrum is that of independent particles, without local fields or spin–orbit coupling. The free electrons' damping isn't calculated, but taken as 0.1 eV. The transitions between bands are smeared by 0.1 eV, and their lifetimes, which would smooth peaks and dips, are left out.", "A reflectance is a flat surface's at normal incidence, and the colour is that of its mirror reflection in daylight. They and ε are means over polarisations. The film is free-standing and has that mean ε, and the sunlight is AM1.5G. The sphere is far smaller than the wavelength, and a value for a range is a mean over photon energy.", "The lowest plasmon is taken as the first energy at which ε₁ rises through zero with an ε₂ under 2, or under 5 if that zero is sharp. The strongest peak of energy loss can lie far higher. Over 8 eV ε₁ often grazes zero, so the plasmon can be many eV wide, and another zero could have counted. Its energy hasn't been tested against measurement."], "values": {"unscreened_plasma_energy_of_free_electrons_eV": 3.81, "least_unscreened_plasma_energy_over_polarisations_eV": 2.57, "polarisation_of_plasmon_and_onset": "across c", "lowest_plasmon_eV": 16.47, "interband_onset_eV": null, "reflectance_percent": {"450 nm": 50, "550 nm": 53, "633 nm": 54, "650 nm": 55}, "permittivity_at_633_nm": {"ε1": -0.65, "ε2": 20}, "interband_ε2": {"0.5 eV": 61, "0.75 eV": 42, "1 eV": 36, "1.25 eV": 28, "1.5 eV": 24, "2 eV": 20, "3 eV": 15, "5 eV": 8.7}, "plasmonic_quality_−ε1/ε2_at_633_nm": 0.03, "colour_CIELAB": {"L*": 78, "a*": 1, "b*": 2, "C*": 2}, "sunlight_absorbed_by_an_opaque_piece_percent": 42, "daylight_through_a_10_nm_film_percent": 24, "width_of_hyperbolic_range_eV": 0.0, "absorption_of_a_small_sphere_in_water_um2_per_um3": {"400 to 700 nm": 15, "700 to 1350 nm": 5.3}, "mean_interband_ε2_from_800_to_2500_nm": 36}, "structure": {"cell": {"a": 3.067, "c": 11.463}, "sites": [["Hf", "1a", 0, 0, 0], ["Hf", "2g", 0, 0, 0.3273], ["Zn", "2h", 0.5, 0.5, 0.1623], ["Al", "1d", 0.5, 0.5, 0.5]], "relaxed_in": "r²SCAN", "starting_structure": "a calculated one from the Alexandria database"}, "ground_state": {"method": "r²SCAN", "program": "dft", "energy_above_hull_meV_per_atom": 70, "magnetic_order": "none"}, "notes_on_the_results": {"notes": ["The free electrons' plasma energy is 3.81 eV (4.3 across c and 2.6 along c). The plasmon is given for light polarised across c, where the crystal conducts best. That polarisation's ε₁ first rises through zero at 1.52 eV, but with an ε₂ of 21 that is too damped to count as a plasmon. The lowest zero that is sharp, or has little loss, is the plasmon at 16.47 eV.", "For light polarised across c, the ε₂ of the transitions between bands is already over 1 at 0.3 eV, the lowest energy that is looked at, so no onset is given. A clear window, in which it stays under 1 just above the plasmon, is looked for only where the plasmon lies under 5 eV.", "At 633 nm, depending on the polarisation, it reflects 53% across c and 57% along c, a contrast of 3 points by the unrounded values.", "The absorption of a small sphere of it in water has no strong, clear peak between 0.5 and 5 eV, but rises to 57 μm² per μm³ by 5 eV. The sphere's plasmon needs ε₁ near −3.5 and a small ε₂.", "From 6.54 eV to 7.82 eV, ε₁ is negative for one polarisation and positive for another, and that is the widest of several such stretches. But to count as hyperbolic it has to be larger in size than ε₂ in both, and no such range is 0.05 eV wide. Within that stretch it comes nearest at 7.16 eV, where ε is −1.6 + 6.1i across c and 1.4 + 6.0i along c."]}, "run_times": {"this_property": ["r²SCAN single point with independent-particle optics (6 atoms, 588 k-points, 147-point k-mesh for the optics, 103 bands, k·p interpolation between the k-points): 57 s on 4 vCPUs (AMD EPYC)."]}}